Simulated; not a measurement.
{"formula": "AgAuTeSe3", "space_group": "P2_1/m", "property": "point defect", "of": {"defect": "Se vacancy", "site": ["Se", "2e", 0.3977, 0.25, 0.35]}, "method": {"name": "r²SCAN+rVV10 supercell at one k-point, searched from several starting structures in PBEsol, corrected for its size, and set against HSE06's band edges", "program": "VASP 6.6.1, with our DFT code for the band edges and the permittivity, and pydefect 0.10.1 for the correction", "known_error": "Seven anion vacancies' levels were 0.6 eV from measured ones on average; formation energies were 0.5 eV off for Schottky and Frenkel pairs, nearly all in halides, and a like calculation of neutral oxygen vacancies was 0.8 eV off; those tests had no host whose gap r²SCAN closes."}, "notes": ["The remaining notes are on the crystal's structure and ground state.", "r²SCAN+rVV10 puts Cu's and Ag's filled d levels too high, so such a compound's gap is typically 0.6 to 1.1 eV too narrow, and can close."], "caution": "Some of these results are doubtful; see the notes after them.", "structure": {"cell": {"a": 4.437, "b": 7.856, "c": 8.646, "beta": 96.69}, "sites": [["Ag", "2e", 0.4893, 0.25, 0.6482], ["Au", "2a", 0, 0, 0], ["Te", "2e", 0.3828, 0.25, 0.9502], ["Se", "2e", 0.3977, 0.25, 0.35], ["Se", "4f", 0.0628, 0.0102, 0.2923]], "relaxed_in": "r²SCAN+rVV10", "starting_structure": "a calculated one, made by putting other elements into a structure from the Materials Project or the Crystallography Open Database and relaxing it with the learned potential PET-OMat"}, "values": {"host_band_gap_eV": 0.22, "stable_charges": [0], "further_charges_may_be_stable": true, "transition_levels": [], "formation_energy_with_fermi_level_at_valence_band_top_eV": {"+2": 2.03, "+1": 2.08, "0": 1.37}, "formation_energy_with_fermi_level_in_mid_gap_eV": 1.37, "growth_for_these_energies": {"favours_the_defect": "most", "chemical_potentials_from_elements_at_0_K_eV": {"Se": -0.05}, "in_equilibrium_with": ["the phases into which the crystal would decompose, in its place", "solid AgSe₂ (structure by analogy)", "solid Ag₂Se from the Materials Project"]}}, "ground_state": {"method": "r²SCAN+rVV10", "program": "our DFT code", "energy_above_hull_meV_per_atom": 36, "magnetic_order": "none"}, "notes_on_the_results": {"notes": ["Charges from +4 to 0 were calculated, in a supercell of 48 atoms whose images lie 11.6 Å apart. There, at one mean-value k-point, away from Γ, VASP relaxed 15 defect structures with PBEsol, and then, with r²SCAN+rVV10, the best at each charge that the defect held. A relaxation stops, often at its first step in the second functional, once it is predicted to gain under 4 meV more in the first or 8 meV in the second, and that gain is counted. One that runs out of steps may have up to 50 meV left. The size correction (after Kumagai and Oba) uses a static permittivity of 11 to 28 by axis, from our DFT code's perturbation theory with r²SCAN. That functional gives this crystal next to no gap, so the permittivity is a rough one, from a coarse k-mesh that avoids the points of high symmetry, and with the response to a field in HSE06. Of two sites it is on the one that is lowest at a charge of +2, by 0.23 eV in PBEsol. Its other charges were started only there, and on another site its levels may differ.", "Aligned by the mean electrostatic potential, HSE06's valence-band top lies 0.25 eV below r²SCAN+rVV10's, and its conduction-band bottom 0.07 eV above r²SCAN+rVV10's, whose bands overlap by 0.10 eV with the supercell's settings. Since its bands meet or nearly do, r²SCAN+rVV10's edges needn't be the same states as HSE06's, so whatever rests on them is rough. Spin–orbit coupling is left out, and may narrow that gap by up to a few tenths of an eV. Unless it is said below, a deep level stays put while those edges move, so its depth changes by that edge's shift.", "The defect is neutral at every Fermi level, with no level in the gap. No positive state was found to be stable in the gap (though the crossing (+2/0) lies only 0.33 eV inside the valence band).", "At a charge of 0, one Se atom nearby moves 1.0 Å, to lie between two empty sites, and then has 1 Se at 2.44 Å, 1 Au at 2.60 Å and 1 Ag at 2.94 Å.", "At a charge of +2 it or the atoms near it can rearrange, but the best such structure that was found misses being stable by 0.66 eV where it comes nearest: its 2 nearest Se (at first 2.42 Å away) move about 0.7 Å outwards, and its nearest Ag (at first 2.56 Å away) moves about 0.4 Å outwards.", "These energies put the crystal 36 meV per atom above its competing phases of other formulas, so it is taken as level with them, which narrows the chemical potentials' range or fixes them.", "No run was made at a negative charge, since the search stops where PBEsol shows no level of the defect's own for more electrons, so such a state isn't ruled out.", "At a charge of +1, where it isn't stable, the last carriers may be the band's own, which only so small a cell holds near the defect. Only the nearest neighbours are listed, so longer bonds may be left out."]}, "run_times": {"this_property": ["Our DFT code, r²SCAN single point, 2 runs (12 atoms): 9 s (45 k-points) and 44 s (300 k-points) on 4 vCPUs (Intel Xeon 6975P-C).", "Our DFT code, r²SCAN single point with band energies, 3 runs (12 atoms): from 22 s (160 k-points, bands at 10 k-points) to 40 s (160 k-points, bands at 248 k-points) on 4 vCPUs, summing to 85 s.", "Our DFT code, HSE06 single point with band energies (12 atoms, 54 k-points, bands at 7 k-points): 5.2 min on 16 vCPUs (Intel Xeon Platinum 8488C).", "Our DFT code, HSE06 single point (12 atoms, 54 k-points): 3.8 min on 16 vCPUs (AMD EPYC).", "Our DFT code, r²SCAN DFPT permittivity and Born charges with their ground state, stopped by an error (12 atoms, 45 k-points): 8.2 min on 16 vCPUs (Intel Xeon).", "Our DFT code, HSE06 DFPT permittivity and Born charges with their ground state (12 atoms, 45 k-points): 31 min on 32 vCPUs (AMD EPYC).", "Our DFT code, r²SCAN DFPT Γ-point phonons with their ground state (12 atoms, 45 k-points): 69 min on 4 vCPUs (Intel Xeon 6975P-C).", "pydefect, finite-size charge corrections, 14 runs: 2 to 3 s each on 4 vCPUs (AMD EPYC), summing to 31 s.", "Its runs, timed or not, include those on the perfect crystal, and any on an element, but not those behind its hull of competing phases."]}}